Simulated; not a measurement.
{"formula": "La10OSe14", "space_group": "I4_1/acd", "property": "an insulator's onset of absorption, refractive index and limiting solar efficiency", "method": {"name": "an absorption spectrum, starting from the crystal as relaxed in r²SCAN+rVV10", "program": "dft", "settings": {"gap": "HSE06", "wavelength": 589, "thickness": 500}, "run_in": "r²SCAN+rVV10", "in_general": "Direct transitions are summed as independent particles, usually on r²SCAN's bands, and all are moved by one shift, to the chosen method's least direct gap. Excitons, local fields, phonons and spin–orbit coupling are left out. Abbe numbers are typically a quarter too high, and absorption near the edge is often only half the measured. The DFT code gives the shifted dielectric function and the gap's transitions, from few k-points, since it interpolates by k·p theory. Our own scripts work out the absorption, indices, Kane energy and a film's limiting efficiency under NREL's ASTM G173 spectrum."}, "notes": ["r²SCAN+rVV10 misplaces the f levels of La, so the transitions from or to them are unreliable."], "structure": {"origin_choice": 2, "cell": {"a": 15.925, "c": 21.052}, "sites": [["La", "16f", 0.1336, 0.3836, 0.125], ["La", "32g", 0.0049, 0.3795, 0.31], ["La", "32g", 0.1298, 0.0273, 0.0472], ["O", "8a", 0, 0.25, 0.375], ["Se", "16e", 0.3545, 0, 0.25], ["Se", "32g", 0.0223, 0.1186, 0.5013], ["Se", "32g", 0.0387, 0.0713, 0.1719], ["Se", "32g", 0.1575, 0.071, 0.9073]], "relaxed_in": "r²SCAN+rVV10", "starting_structure": "a measured one from the Crystallography Open Database"}, "values": {"photon_energy_at_which_absorption_reaches_1_per_μm_in_eV": null, "height_of_the_onset_of_absorption_above_the_band_gap_in_eV": null, "Kane_energy_of_the_transition_across_the_least_direct_gap_in_eV": null, "spread_of_the_onset_of_absorption_between_polarisations_in_eV": null, "absorption_coefficient_at_589_nm_in_per_μm": null, "limiting_solar_efficiency_of_a_film_500_nm_thick_in_%": null, "refractive_index_at_589_nm": null, "refractive_index_at_589_nm_if_that_lies_below_the_direct_gap": null, "long-wave_refractive_index_by_independent_particles": null, "electronic_permittivity_by_independent_particles": null, "birefringence_at_589_nm": null, "birefringence_at_589_nm_if_that_lies_below_the_direct_gap": null, "long-wave_birefringence_by_independent_particles": null, "Abbe_number": null}, "notes_on_the_results": {"notes": ["Optical spectrum by independent particles, in the DFT code with r²SCAN+rVV10, without excitons, local fields, phonons or spin–orbit coupling. Every transition is moved up by 0.42 eV, which makes the least direct gap the same as in HSE06, 2.32 eV. The band gap in HSE06 is 2.28 eV, and without phonons nothing is absorbed between the two.", "The transition across r²SCAN+rVV10's least direct gap, at Γ, is forbidden or nearly so: its Kane energy 2|p|²/m is under 0.01 eV. The first one at that point whose mean Kane energy is 1 eV or more lies 0.87 eV higher.", "Averaged over polarisations, absorption reaches 1 per μm (10⁴ cm⁻¹) at 2.40 eV, which is 0.12 eV above the band gap of 2.28 eV, and 10 per μm at 2.91 eV. At 589 nm (2.10 eV) there is none.", "The polarisations' onsets lie close together: their spread, from where one reaches 1 per μm to where all do, is 0.01 eV.", "Up to 9 eV, the mean ε₂ has peaks of 10 at 4.0 eV and 10 at 5.1 eV.", "With the ions held, the mean permittivity is 7.62 in the static limit, for a long-wave index of 2.76 and a birefringence of 0.001. At 589 nm the mean refractive index is 3.05 (3.04 across c and 3.06 along c), with a birefringence of 0.013. The mean index rises by 0.2270 from 656 to 486 nm, for an Abbe number of 9.0, which doesn't count, since the crystal absorbs at or near those wavelengths.", "Sunlight (AM1.5G) offers 9.2 mA/cm² above the band gap of 2.28 eV, of which a film 500 nm thick on a mirror, with no reflection at its front, absorbs 7.4. With only the radiative loss of a perfect absorber with that gap, the film's efficiency would be 13.5%.", "The DFT code lacked the memory to interpolate between k-points, and summed over this coarse mesh's own, so these values can be far off. They don't count as results."]}, "run_times": {"this_calculation": ["The DFT code, check of an input that wasn't run, unfinished: 20 s on 32 vCPUs (AMD EPYC).", "HSE06 single point with band energies (100 atoms, 4 k-points, bands at 1 k-point): 8.8 min on 32 vCPUs (Intel Xeon).", "r²SCAN+rVV10 single point with independent-particle optics (100 atoms, 2×2×2 k-mesh, 954 empty bands): 11 min on 32 vCPUs (Intel Xeon).", "r²SCAN+rVV10 single point with independent-particle optics (100 atoms, 2×2×2 k-mesh, 1 k-point for the optics, 655 empty bands): 23 min on 16 vCPUs (Intel Xeon).", "Together these used 17 vCPU-hours."]}}